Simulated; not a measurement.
{"formula": "CsSbTeO6", "space_group": "P312", "property": "Mössbauer parameters", "of": {"nucleus": "121Sb"}, "method": {"name": "r²SCAN", "program": "dft", "known_error": "In our tests its isomer shifts missed 16 measured ones by 0.5 mm/s on average, and its quadrupole couplings missed 83 measured ones of various elements, three of them Sb's, by 10% in the median."}, "notes": ["The parameters are for atoms at rest. Velocities are for the γ ray of 37.13 keV. The coupling is eQVzz, for the ground level's tabulated quadrupole moment Q of −543 mb (Stone, IAEA, INDC(NDS)-0833, 2021).", "The isomer shift is against InSb, from the density at the nucleus by a straight line that is fitted to the measured shifts of 16 sites. In our tests that line put InSb itself at +0.47 mm/s, and not at zero. How well it ranks similar crystals hasn't been tested.", "Spin–orbit coupling is left out, which can move the gradients at and beside Sb and Te. In our tests it moved some heavy elements' by next to nothing, and Bi's in Bi₂Se₃ by over half.", "The remaining notes are on the crystal's structure and ground state.", "The gap in r²SCAN is typically 20 to 30% too narrow, by our tests."], "caution": "The crystal's structure or ground state is in some doubt; see the notes after the results.", "structure": {"cell": {"a": 5.261, "c": 6.838}, "sites": [["Cs", "1a", 0, 0, 0], ["Sb", "1d", "1/3", "2/3", 0.5], ["Te", "1f", "2/3", "1/3", 0.5], ["O", "6l", 0.3903, 0.0083, 0.6617]], "relaxed_in": "r²SCAN", "starting_structure": "a calculated one from the Alexandria database"}, "values": {"sites": {"Sb": {"isomer_shift_mm_per_s": 7.76, "quadrupole_coupling_mm_per_s": -1.98, "Vzz_1e21_V_per_m2": 4.52, "asymmetry": 0, "Vzz_axis": "along c"}}}, "ground_state": {"method": "r²SCAN", "program": "dft", "energy_above_hull_meV_per_atom": 34, "magnetic_order": "none"}, "notes_on_the_results": {"notes": ["By Löwdin's projections, Sb's valence shell holds 1.01 s and 1.75 p electrons, of which the p orbital along the axis of Vzz holds 0.57 electrons, and the two across it 0.59 each on average. These counts move charge from anions to cations, so they compare only between sites with like neighbours, and to about 0.03 electron. In our tests an imbalance of under 0.2 electron followed the gradient poorly. In a few test crystals an s electron was worth about −19 mm/s of shift, and a p electron +1.", "The remaining notes are on the crystal's structure and ground state.", "The crystal lies 34 meV per atom above another structure of this formula, one from the Materials Project in space group Imma."]}, "run_times": {"this_property": ["r²SCAN single point with electric field gradients (9 atoms, 294 k-points): 19 s on 4 vCPUs (Intel Xeon).", "r²SCAN single point (9 atoms, 294 k-points): 21 s on 4 vCPUs (Intel Xeon).", "Together these used 2.7 vCPU-minutes."]}}